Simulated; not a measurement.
{"film": "amorphous InGaZnO₄ of low density (5.24 g/cm³)", "defect": "one added H", "method": "Plane-wave PAW DFT in VASP 6.6.1, with the potentials In_d, Ga_d_GW, Zn, O and H, at 450 eV, in a periodic amorphous cell of about 72 metal atoms, made self-consistent at the one k-point (¼, ¼, ¼). Each run begins with a rough one in PBEsol, which in a charged cell gives a BRMIX warning, as it starts from neutral atoms. Every run is a single point at a structure that r²SCAN relaxed in our DFT code, in a cell that a learned potential had quenched. A defect's structure is a minimum from a search about one site. It needn't be the lowest there, nor its charge the stable one. The cell has one defect for about 100 O, and a uniform background cancels any charge. Its O are matched to the perfect film's by the least movement, which also names any vacant site, and a distance from the defect is from the nearest of that site and its H. r²SCAN and LAK are meta-GGAs, and HSE06 is a screened hybrid. A shift is a core electron's binding energy, as XPS sees it, less its element's mean in the perfect cell. An initial-state shift has no hole, and is that of the depth of r²SCAN's 1s level, for the metals too. A shift with the hole comes from the cost in total energy of taking an electron from one atom's O 1s, In 3d, Ga 2p or Zn 2p shell and out of the cell, while the valence electrons relax, without spin, and the atoms and the other core electrons are held. That cost less the 1s level's depth is set against its mean over eight O, or two atoms of that metal, drawn at random from the perfect cell, and the difference is added to the initial-state shift. A defect's cell is aligned with the perfect one on the levels of the half of the atoms that lie furthest from the defect. The atoms described are any hydroxyl's O, the nearest metal to any H on metal and, where electrons are trapped, the nearby metal or pair of metals whose spheres gain most s electrons in r²SCAN. Beside an H, those must also match the metals that hold the electrons in our DFT code. If that leaves no O or no metal, the most changed one is added, which is that within 4 Å whose 1s level the defect moves most, up or down. In, Ga and Zn count as bonded to O within 2.65, 2.35 and 2.5 Å, and to H within 2.45, 2.2 and 2.25, and H to O within 1.3.", "film's_making": "The film is modelled by 8 cubic, periodic and stoichiometric cells of 168 atoms, with no surface and no hydrogen of their own. A learned potential cooled each from a melt, at 10 K/ps from 1,900 to 700 K, in a swollen box that it then released, which left it less dense, with wider voids. r²SCAN relaxed the cells to zero pressure, though a cube keeps a shear stress of about 1 GPa, and aged them: it put a vacancy (neutral, and +2) or a proton at each O, or a hydride beside each metal atom, relaxed, undid that and relaxed again, and kept any form that was over 0.04 eV lower with no O–O or metal–metal bond. A wider search can still find lower ones. A sputtered or ALD film isn't made so, and its structure may differ.", "known_errors": "An initial-state shift can have the wrong sign beside a defect: in our first 450 or so defects, r²SCAN's hole added 0.4 to 1.0 eV at a hydroxyl, and took 0.3 to 1.0 eV from a metal with trapped electrons, 0.2 ± 0.1 from a hydride's metal and 0.1 ± 0.2 from an O beside a vacancy. Beside a charged defect that was alone, with no free carriers, the shifts would be roughly 0.2 eV higher for each positive charge and lower for each negative one, which can be 100% of them, and that isn't added. The few drawn atoms leave the zero of the shifts with a hole unsure by about 0.04 eV, or 8% of a shift of 0.5 eV. In five defects' cells, a cutoff of 600 eV or four k-points moved r²SCAN's shifts by at most 0.01 eV, or 2% of their mean size. Between gases, such shifts were within about 5% of those of PySCF with all electrons, though each metal had only two or three gases. No larger cell was tried, and no second code has repeated a film.", "lab_check": "Against hydroxyls' measured O 1s shifts in eight crystalline hydroxides and oxyhydroxides, r²SCAN's were 14% (0.16 eV) off on average, mostly too small, which passes our bar of 25%. LAK's and HSE06's were 12% off. In amorphous InGaZnO₄, ZnGa₂O₄ and ZnAl₂O₄, seven separations of O 1s from a metal's line, less the same in that metal's own oxide, were 92% (0.23 eV) off in r²SCAN, which misses that bar, though the sources themselves scatter by 0.1 to 0.3 eV. The shifts of metal–metal bonds in GaSe and InSe had the right sign and were 33% too small, but are too few for a test. No shift at a vacancy or a hydride was checked.", "series": "XPS shifts: added H atoms in amorphous InGaZnO₄ of low density (5.24 g/cm³)", "cell": {"name": "cell 4, site 93", "atoms_with_no_defect": "In24 Ga24 Zn24 O96", "side_Å": 13.5, "film's_density_g/cm³": 5.24}, "charge": "+1", "hydrogen_is": "a hydroxyl", "atoms_within_4_Å_of_the_defect_or_described_below,_by_their_numbers_in_this_cell,_xyz_in_Å": "H 168: 0.00 0.00 0.00; O 116: -0.52 -0.71 -0.42; O 151: 0.04 1.69 1.32; Ga 26: 0.26 -1.07 -2.10; Zn 68: -2.38 -0.04 -0.86; O 93: 0.83 0.69 -2.42; Ga 37: -1.59 1.16 1.85; O 153: -1.69 -0.60 2.44; O 155: -2.71 1.52 0.34; O 117: 1.65 -2.19 -1.74; Ga 27: -2.13 -2.15 1.59; O 125: -2.11 0.36 -2.72; O 75: -3.05 -1.67 0.06; Zn 71: 1.33 1.78 2.70; In 19: 1.17 3.47 -0.06; Ga 38: 2.59 1.30 -2.35; O 79: -0.80 -3.39 1.49; Zn 48: -0.78 1.56 -3.39; O 73: -0.73 -1.98 -3.40", "atoms": [{"line": "O 1s of atom 116", "is": "a hydroxyl's O", "neighbours_(and_how_many_O_each_metal_has)": "Ga at 1.89 Å (4 O), Zn at 2.02 Å (4 O); H at 0.973 Å", "from_the_defect_Å": 0.97, "in_the_perfect_film": "Ga at 1.83 Å (4 O), Ga at 1.83 Å (4 O), Zn at 2.03 Å (4 O)", "moved_from_there_Å": 0.14, "initial-state_shift_in_r²SCAN_eV": 0.44, "of_which_the_change_from_the_perfect_film_eV": 0.73, "shift_with_the_hole_eV": {"r²SCAN": 1.35, "LAK": 1.46, "HSE06": 1.37}}, {"line": "Ga 2p of atom 26", "is": "the most changed metal within 4 Å", "neighbours": "O at 1.82, 1.87, 1.88 and 1.89 Å; nearest metal Zn at 3.10 Å", "from_the_defect_Å": 2.37, "in_the_perfect_film": "O at 1.83, 1.83, 1.88 and 1.89 Å; nearest metal Zn at 3.11 Å", "moved_from_there_Å": 0.03, "initial-state_shift_in_r²SCAN_eV": 0.2, "of_which_the_change_from_the_perfect_film_eV": 0.24, "shift_with_the_hole_eV": {"r²SCAN": 0.25, "LAK": 0.26, "HSE06": 0.26}}], "other_atoms_within_4_Å": {"columns": "the atom (and its neighbours), its distance from the defect in Å, its initial-state shift in r²SCAN, and the change in that from the perfect film, in eV", "rows": ["O 151 (InGaZn) 2.14 0.04 0.15", "Zn 68 (4 O) 2.53 0.21 0.01", "O 93 (Ga2Zn) 2.65 0.31 0.06", "Ga 37 (4 O) 2.70 0.35 0.17", "O 153 (InGa2) 3.03 0.14 -0.03", "O 155 (InGaZn2) 3.12 0.85 0.09", "O 117 (GaZn2) 3.25 0.03 -0.01", "Ga 27 (4 O) 3.41 0.19 0.20", "O 125 (GaZn2) 3.46 -0.01 0.00", "O 75 (Ga2Zn) 3.48 0.13 0.21", "Zn 71 (4 O) 3.49 -0.17 -0.04", "In 19 (5 O) 3.66 0.45 0.14", "Ga 38 (4 O) 3.73 0.44 0.00", "O 79 (InGaZn) 3.79 0.35 -0.12", "Zn 48 (4 O) 3.81 0.65 0.01", "O 73 (InGa2) 4.00 0.31 0.07"]}, "initial-state_shifts_in_r²SCAN_of_the_cell's_95_O_other_than_a_hydroxyl's": {"mean_change_from_the_perfect_film_of_the_9_within_4_Å_eV": 0.05, "greatest_eV": {"here": 0.85, "at_the_same_sites_in_the_perfect_film": 0.77}, "number_over_+0.8_eV": {"here": 1, "at_the_same_sites_in_the_perfect_film": 0}}, "rough_addition_to_the_shifts_beside_the_defect_if_it_were_alone,_with_no_background_or_free_carriers,_as_a_point_charge_in_the_film's_calculated_static_permittivity_eV": 0.25, "mean_seconds_for_one_hole_on_16_vCPUs,_with_the_last_two_starting_from_r²SCAN's_orbitals": {"the start in PBEsol": 241, "r²SCAN": 402, "LAK": 479, "HSE06": 2528}, "run_times": ["r²SCAN ground state, with core levels and field gradients, in VASP, 2 runs (168 to 169 atoms): 632 to 655 s each on 16 vCPUs (AMD EPYC, Intel Xeon).", "single points with a core hole in r²SCAN, then LAK, then HSE06, in VASP, 2 runs (169 atoms): 2,846 to 4,457 s each on 16 vCPUs (AMD EPYC, Intel Xeon).", "LAK ground state, with core levels and field gradients, in VASP (169 atoms): 974 s on 16 vCPUs (AMD EPYC).", "HSE06 ground state, with core levels and field gradients, in VASP (169 atoms): 3,115 s on 16 vCPUs (AMD EPYC)."]}